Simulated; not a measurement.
{"formula": "NaH", "space_group": "Fm-3m", "property": "relaxed structure and ground state", "method": {"name": "LDA", "program": "dft", "in_general": "The crystal is relaxed with density functional theory in a plane-wave PAW code, using LDA, the local density approximation, with spin. DFT starts from a learned potential's guess (PET-MAD or PET-OMat) where that lies near the starting structure, and from the starting structure too where the guess goes far. A few collinear magnetic orders are tried wherever a moment survives, and the relaxation keeps the starting symmetry unless such an order lowers it. All this is at 0 K, for perfectly ordered crystals, without zero-point energy, spin–orbit coupling, a Hubbard U or long-range dispersion forces.", "caveats": ["Its PAW files were made for PBE, and in tests two programs' LDA formation energies typically differed by 0.01 eV per atom, and by 0.02 in oxides."]}, "structure": {"cell": {"a": 4.691}, "sites": [["Na", "4a", 0, 0, 0], ["H", "4b", 0.5, 0.5, 0.5]], "relaxed_in": "LDA", "starting_structure": "a measured one from the Crystallography Open Database", "before_relaxation": {"space_group": "Fm-3m", "cell": {"a": 4.88}, "sites": [["Na", "4a", 0, 0, 0], ["H", "4b", 0.5, 0.5, 0.5]]}}, "values": {"volume_Å3_per_atom": 12.9, "density_g_per_cm3": 1.54, "formation_energy_eV_per_atom": -0.3, "band_gap_eV": 3.55, "least_direct_gap_eV": 4.51, "magnetic_order": "none"}, "measured": ["Measured at an unlisted temperature: a = 4.880 Å (Wyckoff, Crystal Structures, volume 1, 1963; COD 9008680). The relaxed volume is 11.2% smaller."], "notes_on_the_results": {"notes": ["Relaxed NaH: space group Fm-3m, 2 atoms in the primitive cell, 12.90 Å³ per atom, 1.54 g/cm³", "Neighbours: Na has 6 H at 2.35 Å [NaH₆ octahedron]. H has 6 Na at 2.35 Å. The shortest Na–Na distance is 3.32 Å.", "Formation energy: −0.300 eV per atom, from bcc Na (space group Im-3m) and H₂ molecules.", "Magnetism: no moments survive from a start with parallel spins.", "Band gap (LDA): 3.55 eV, indirect, from W to L. The least direct gap is 4.51 eV, at L."]}, "run_times": {"this_calculation": ["LDA single point, 2 runs (2 atoms): 1 s (7×7×7 k-mesh, spin-polarised) and 1 s (11×11×11 k-mesh) on 4 vCPUs (Intel Xeon).", "LDA relaxation (2 atoms, 7×7×7 k-mesh, 3 steps): 1 s on 4 vCPUs (Intel Xeon).", "LDA single point with band energies, 3 runs (2 atoms, 7×7×7 k-mesh): from 1 s (bands at 85 k-points) to 1 s (bands at 24 k-points) on 4 vCPUs (Intel Xeon), summing to 3 s.", "Together these used 24 vCPU-seconds."]}}